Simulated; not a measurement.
{"fragment": "SiH3SiH2", "formula": "Si2H5", "covered_by": "N(CH3)2*, 5 in the cell, or 3.7 a nm²", "face": "Mo₃Si(110)", "about": "Part of a network of reactions for the thermal atomic layer deposition of Mo3Si on itself. The slab was cut from the crystal at rev-vdW-DF2's lattice (a = 4.891 Å), and is 6.7 Å thick, with its lowest 44% of atoms held and Si outermost. In rev-vdW-DF2 it had the lowest surface energy of 15 endings of 5 low-index faces that aren't polar, each in its smallest cell, at chemical potentials midway between those of the film's equilibria with its two neighbouring solids. In rev-vdW-DF2's tests of this slab with Cl, CO and an adatom, a finer k-mesh than the energies' moved an energy of adsorption by up to 0.008 eV (0.5%), a wider cell (where the site was the same) by 0.005 eV (0.3%), and more held layers by 0.05 eV (3.1%), where the percentages are of those energies' mean size.", "method": "Plane-wave PAW DFT in our DFT code. rev-vdW-DF2 made the structures and vibrations, from starts that learned potentials proposed, and r²SCAN+rVV10, optB88-vdW and RPBE are single points on those structures. optB88-vdW is close kin to rev-vdW-DF2, so their agreement shows little. RPBE has no dispersion, so it binds large fragments too weakly, to the slab and to each other. A star marks what is adsorbed. Energies are electronic, with no zero-point energy unless they say so. PET-MAD ran with D3 dispersion. The slab is Mo48Si24, with its lowest 32 atoms held, in a cell of 1.35 nm² by 22.5 Å, with a dipole correction. Its k-mesh is 2×2 shifted for structures and 3×3 shifted for energies, which are extrapolated from a Gaussian smearing of 0.2 eV. Each energy had a search for lower electronic states. rev-vdW-DF2's also tested for a magnet, and the other methods have spin only where it found one. In a bond or a structure the slab's atoms are marked (s) and the layer's (l), and z is from the slab's highest atom under the layer alone. Atoms count as bonded within 1.22 times the sum of their covalent radii plus 0.1 Å, and hollows of different stacking aren't told apart. Wavenumbers are with the slab held still, so by the reduced mass the stretch of a bond to one of its atoms is too low, by up to about half where that atom is much the lighter. The layer is held still too, so the stretch of a heavy atom's bond to one of its light atoms can be several times too low. The layer's copies are spectators, and whatever the equation names is added to them. Every structure has that same count, which stay whole on the slab but are arranged anew, and its energy is taken against the layer alone, as its own search arranged it, which needn't be the lowest way. What is added can squeeze the spectators into the rest of a small cell, which can cost more than on a wide face at this coverage. Only a metal atom that is added, bare or in a complex, may bond to spectators, and not if one of its ligands is their like. Any other bond to one counts as another species, and so as another step. Whether such a layer would form, or last at a process's temperature, isn't tested here.", "the_layer_alone_in_rev-vdW-DF2": {"copies_by_their_bonds": {"N to 1 Mo and 1 Si": 3, "N to 1 Si": 2}}, "known_errors": ["Against 9 binding energies of H, O and small molecules on Ru, Rh and Ir, derived from measurements, the mean absolute error was 0.33 eV (29% of the mean size) in rev-vdW-DF2, 0.49 (43%) in r²SCAN+rVV10, 0.33 (29%) in optB88-vdW and 0.29 (25%) in RPBE. In rev-vdW-DF2, all of them were too strong. RPBE's error is mostly that of NH₃ and two alkanes, which it binds too weakly or not at all. In rev-vdW-DF2, 7 differences between them of over 0.2 eV (0.61 on average) were 25% off, and 100% had the right sign. So rev-vdW-DF2 missed our pass mark (0.2 eV and 25%, with differences under 50% off and 85% right in sign). Trends between faces are barely tested. No measured case had a halogen, a precursor or a large ligand, or was on Mo or a compound.", "That check is of clean faces. Among spectators only two values were checked, water's binding among O on Ru and CO's barrier to burning among O on Rh (with 0.44 of a layer, against the measured 0.5), and the mean absolute error was 0.18 eV (20% of the mean size) in rev-vdW-DF2, 0.33 (37%) in r²SCAN+rVV10, 0.18 (21%) in optB88-vdW and 0.27 (30%) in RPBE. These are too few for a pass.", "A lower arrangement may exist. A fragment that is no step's reactant has seldom had such a start.", "Of 161 random states and tops on covered faces, a search twice as long from another seed found one lower by over 0.1 eV for 29 (18%), by 1.12 eV at most, and only a higher one for 25. It found one for 1 of the 2 that had none.", "In 14 random cases with no spin in the narrower cells, VASP's r²SCAN+rVV10 gave the saddles' heights over their two ends within 0.008 eV of this program's on average (1.0% of their mean size), and 0.04 eV at worst."], "search": "The learned potential PET-MAD relaxed 64 starts, and then 48 changes to the lowest. Some were set aside, as it bonded to a spectator (5 starts); it broke up (3 starts). Another learned potential relaxed the lowest again. DFT relaxed 3 of the proposed structures.", "reaction": "2 SiH4(g) → SiH3SiH2* + 1.5 H2(g)", "its_energy_eV": {"covered": {"rev-vdW-DF2": -1.51, "r²SCAN+rVV10": -1.75, "optB88-vdW": -1.39, "RPBE": -0.58, "range": "1.17 eV, 89% of their mean size (0.36 eV without RPBE)", "signs": "agree"}, "clean": {"rev-vdW-DF2": -1.93, "r²SCAN+rVV10": -2.07, "optB88-vdW": -1.66, "RPBE": -1.08}}, "rise_from_the_clean_face_eV": {"rev-vdW-DF2": 0.42, "r²SCAN+rVV10": 0.32, "optB88-vdW": 0.27, "RPBE": 0.5, "range": "0.23 eV, 61% of their mean size (0.15 eV without RPBE)", "signs": "agree"}, "in_rev-vdW-DF2": {"bonded": "Si to 2 Mo and 1 Si; H to 1 Mo (×2); Si to 2 Mo and 2 Si", "bonded_on_the_clean_face": "Si to 2 Mo and 1 Si; H to 1 Mo (×2); Si to 2 Mo and 2 Si", "bonds_to_the_slab_Å": {"Si1–Si(s)": [2.3], "Si1–Mo(s)": [2.49, 2.62], "H2–Mo(s)": [1.83], "Si4–Mo(s)": [2.59, 2.64], "Si4–Si(s)": [2.75, 2.79], "H5–Mo(s)": [1.83]}, "own_bonds_Å": {"Si1–H2": 1.67, "Si1–H3": 1.5, "Si1–Si4": 2.71, "Si4–H5": 1.68, "Si4–H6": 1.51, "Si4–H7": 1.52}, "bader_charge_e": -0.53, "bader_charges_e": {"Si1": 0.94, "H2": -0.56, "H3": -0.61, "Si4": 1.54, "H5": -0.54, "H6": -0.65, "H7": -0.65}, "work_function_eV": {"the_layer_alone": 3.42, "with_it": 3.8}, "wavenumbers_cm-1": "146 179 195 265 287 350 462 491 533 557 620 647 728 928 1225 1299 1503 1523 1946 2035 2106", "to_the_nearest_spectators_Å": ["H2–H(l) 2.05", "H5–H(l) 2.35", "H2–C(l) 2.72"], "structure_Å": "Si1 0.00 0.00 1.29; H2 1.58 0.52 1.17; H3 0.09 -0.22 2.77; Si4 -1.92 1.91 1.48; H5 -2.49 3.46 1.17; H6 -2.98 1.61 2.51; H7 -0.74 2.30 2.37; Mo(s) -1.53 0.44 -0.62; Mo(s) 1.62 0.66 -0.66; Si(s) 0.06 -1.73 -0.22; Mo(s) -2.33 3.42 -0.65; Si(s) -3.96 1.25 -0.25; Si(s) 0.10 2.68 -0.29; H(l) 2.89 2.02 1.66; H(l) -3.53 4.28 3.11; C(l) 3.49 -0.64 2.72"}, "run_times": ["a search for a fragment's layers with the learned potential PET-MAD (162 atoms): 3,865 s on 16 vCPUs (AMD EPYC).", "anneals by molecular dynamics, and relaxations with a learned potential, and not DFT (117 atoms): 123 s on one shared H100.", "relaxations with a learned potential, and not DFT, 2 runs (117 to 124 atoms): 2 s each on one shared H100.", "rev-vdW-DF2 relaxation of a slab in our DFT code, 8 runs (117 to 124 atoms): 153 to 389 s each on 16 vCPUs (AMD EPYC, Intel Xeon).", "rev-vdW-DF2 single point on a slab in our DFT code, with a search for lower electronic states, 4 runs (117 to 124 atoms): 31 to 441 s each on 16 vCPUs (AMD EPYC, Intel Xeon).", "a search for a fragment's poses with the learned potential PET-MAD (79 atoms): 148 s on 16 vCPUs (AMD EPYC).", "a search for a fragment's poses among spectators with the learned potential PET-MAD (124 atoms): 621 s on 16 vCPUs (AMD EPYC).", "r²SCAN+rVV10 single point on a slab in our DFT code, with a search for lower electronic states, 2 runs (117 to 124 atoms): 357 to 651 s each on 16 vCPUs (Intel Xeon).", "optB88-vdW single point on a slab in our DFT code, with a search for lower electronic states, 2 runs (117 to 124 atoms): 50 to 157 s each on 16 vCPUs (AMD EPYC, Intel Xeon).", "RPBE single point on a slab in our DFT code, with a search for lower electronic states, 2 runs (117 to 124 atoms): 68 to 104 s each on 16 vCPUs (Intel Xeon).", "rev-vdW-DF2 force constants of an adsorbate by finite differences in our DFT code, 2 runs (124 atoms): 343 to 586 s each on 16 vCPUs (AMD EPYC, Intel Xeon)."]}